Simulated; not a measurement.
{"step": "Mo(CH3C(CH2)(CH3)N)((CH3)3CN)Cl2* → Mo((CH3)3CN)Cl2* + CH3C(CH2)(CH3)N*", "face": "Mo(110)", "about": "Part of a network of reactions for the thermal atomic layer deposition of Mo on itself. The slab was cut from the crystal at rev-vdW-DF2's lattice (a = 3.149 Å), and is 6.7 Å thick, with its lowest 50% of atoms held. In rev-vdW-DF2's tests of this slab with Cl, CO and an adatom, a finer k-mesh than the energies' moved an energy of adsorption by up to 0.03 eV (1.5%), a wider cell (where the site was the same) by 0.02 eV (0.8%), and more held layers by 0.02 eV (0.9%), where the percentages are of those energies' mean size. ", "method": "Plane-wave PAW DFT in our DFT code. rev-vdW-DF2 made the structures and vibrations, from starts that learned potentials proposed, and r²SCAN+rVV10, optB88-vdW and RPBE are single points on those structures. optB88-vdW is close kin to rev-vdW-DF2, so their agreement shows little, and RPBE has no dispersion, so it binds large fragments too weakly. A star marks what is adsorbed. Each fragment is alone in its cell on a clean face, where a film that grows is crowded and rough. Energies are electronic, with no zero-point energy unless they say so. The slab is Mo100, with its lowest 50 atoms held, in a cell of 1.75 nm² by 25 Å, with a dipole correction. Its k-mesh is 2×2 shifted for structures and 3×3 for energies, which are extrapolated from a Gaussian smearing of 0.2 eV. Each energy had a search for lower electronic states. rev-vdW-DF2's also tested for a magnet, and the other methods have spin only where it found one. Wavenumbers are with the slab held still, so by the reduced mass the stretch of a bond to one of its atoms is too low, by up to about half where that atom is much the lighter. Reactants and products are each at their lowest found, and apart, from runs that aren't among those timed here. Atoms count as bonded within 1.22 times the sum of their covalent radii plus 0.1 Å, and hollows of different stacking aren't told apart.", "search": "The learned potential PET-MAD began 18 scans and 40 guesses with the bonds half made, and refined the lowest, which it also tried at 24 other places. Another learned potential climbed from 32 copies of the lowest tops. A second search began from a low pose of Mo(CH3C(CH2)(CH3)N)((CH3)3CN)Cl2* that DFT had relaxed. DFT tried 3 of the lowest paths, and a lower one may exist. Moves between sites and conformers are taken to be faster than the step. One calculator jumped between all these structures, which is the likely cause of any warning on its trajectory's energy.", "known_errors": ["Against 15 barriers of small molecules on Ru, Rh, Ir and NiAl, derived from measurements (three are those of functionals that match molecular beams, one of them RPBE), the mean absolute error was 0.41 eV (46% of the mean size) in rev-vdW-DF2, 0.50 (55%) in r²SCAN+rVV10, 0.35 (39%) in optB88-vdW and 0.16 (18%) in RPBE. On average rev-vdW-DF2 put the 7 from the gas 0.56 eV (77%) too low, the 5 splittings on the surface 0.29 eV (31%) too low and the 3 recombinations 0.28 eV (22%) too high. In rev-vdW-DF2, 29 differences between them of over 0.2 eV (0.87 on average) were 58% off, and 86% had the right sign. So rev-vdW-DF2 missed our pass mark (0.2 eV and 25%, with differences under 50% off and 85% right in sign). RPBE met it. Trends between faces are barely tested. No measured case had a halogen, a precursor or a large ligand, or was on Mo or a silicide.", "In all 26 whole reactions that were checked against tabulated enthalpies (of metal halides, carbonyls and RuO₄), all four methods put the way from the gaseous precursor to the film too far uphill, by a mean 1.6 to 1.9 eV a molecule (47% to 57% of the mean size). Their spread doesn't show this error, and how it's shared among the steps is unknown.", "A random 162 steps were searched again on PET-MAD alone, about three times as hard and from another seed. In rev-vdW-DF2 its top was over 0.1 eV lower (about 14% of a typical barrier) in 24, and that much higher in 11. Only 10 of the lower ones were converged saddles that lead to the products, and those were at most 0.5 eV lower.", "As a test of the program alone, VASP made r²SCAN+rVV10 single points on the same structures for 1099 steps of smaller fragments without spin. Its barriers differed from our DFT code's by a mean 0.004 eV (0.6% of their mean size), and by at most 0.03."], "outcome": "The top is a saddle that was converged on DFT's forces, with a negative curvature along its mode. DFT relaxations from its two sides gave the structures before and after it. Those could stop at 0.05 eV/Å, so either may be a shelf and no true minimum.", "top_above_the_reactants_eV": {"rev-vdW-DF2": 0.68, "r²SCAN+rVV10": 0.79, "optB88-vdW": 0.61, "RPBE": 0.45, "range": "0.34 eV, 54% of their mean size (0.18 eV without RPBE)"}, "reaction_energy_eV": {"rev-vdW-DF2": 0.01, "r²SCAN+rVV10": -0.06, "optB88-vdW": -0.04, "RPBE": -0.44, "range": "0.45 eV, 327% of their mean size (0.07 eV without RPBE)", "signs": "too near zero to tell"}, "rates": {"about": "By transition-state theory, at kT/h over the highest in free energy of the top and the two sides, with no tunnelling, diffusion or count of equivalent paths. Where two fragments meet, a constant is per site, and is to be multiplied by both coverages. The adsorbate's atoms vibrate harmonically on a rigid slab, with imaginary modes and those under 50 cm⁻¹ raised to that, which understates the entropy of what is loosely bound.", "°C": [200, 300, 400], "forward": {"rev-vdW-DF2_zero_point_change_to_the_top_eV": -0.03, "rev-vdW-DF2_prefactor_over_the_top_at_300_°C_per_s": "5.5e+12", "log10_rate_constant_per_s": {"rev-vdW-DF2": [5.7, 7.0, 7.8], "r²SCAN+rVV10": [4.6, 6.0, 7.1], "optB88-vdW": [6.5, 7.6, 8.4], "RPBE": [8.2, 9.0, 9.6], "range": [3.6, 3.0, 2.5], "range_without_RPBE": [1.9, 1.6, 1.3]}}, "backward": {"rev-vdW-DF2_zero_point_change_to_the_top_eV": -0.02, "rev-vdW-DF2_prefactor_over_the_top_at_300_°C_per_s": "1.3e+12", "log10_rate_constant_per_s": {"rev-vdW-DF2": [5.1, 6.3, 7.2], "r²SCAN+rVV10": [3.2, 4.8, 5.9], "optB88-vdW": [5.4, 6.6, 7.4], "RPBE": [2.8, 4.4, 5.6], "range": [2.6, 2.2, 1.8], "range_without_RPBE": [2.2, 1.8, 1.5]}}}, "in_rev-vdW-DF2": {"apart": {"Mo(CH3C(CH2)(CH3)N)((CH3)3CN)Cl2*": "Mo to 4 Mo; C to 2 Mo; H to 1 Mo; N to 3 Mo; N to 2 Mo; Cl to 3 Mo; Cl to 2 Mo", "Mo((CH3)3CN)Cl2*": "Mo to 4 Mo; N to 3 Mo; Cl to 1 Mo; Cl to 3 Mo", "CH3C(CH2)(CH3)N*": "C to 2 Mo; H to 1 Mo; N to 3 Mo"}, "along_the_path": {"before": {"eV_against_the_top_on_the_structures_mesh": -0.2, "parting_Mo1–N14_Å": 2.26, "bonded": "Mo to 4 Mo; C to 3 Mo; H to 1 Mo; C to 1 Mo; N to 3 Mo; N to 2 Mo; Cl to 2 Mo; Cl to 1 Mo"}, "top": {"eV_against_the_top_on_the_structures_mesh": 0.0, "parting_Mo1–N14_Å": 2.9, "bonded": "Mo to 5 Mo; C to 3 Mo; H to 1 Mo; C to 1 Mo; N to 3 Mo; N to 2 Mo; Cl to 2 Mo; Cl to 1 Mo"}, "after": {"eV_against_the_top_on_the_structures_mesh": -0.82, "parting_Mo1–N14_Å": 3.81, "bonded": "Mo to 4 Mo; C to 3 Mo; H to 1 Mo; N to 3 Mo (×2); Cl to 3 Mo; Cl to 1 Mo"}}, "at_the_top": {"bonds_to_the_slab_Å": {"Mo1–Mo(s)": [2.29, 2.82, 3.02, 3.2, 3.45], "C2–Mo(s)": [2.39, 2.46, 2.46], "H3–Mo(s)": [2.06], "C5–Mo(s)": [2.67], "N14–Mo(s)": [2.09, 2.13, 2.19], "N28–Mo(s)": [2.11, 2.21], "Cl29–Mo(s)": [2.58, 2.65], "Cl30–Mo(s)": [2.56]}, "own_bonds_Å": {"C2–H3": 1.15, "C2–C5": 1.6, "C5–C6": 1.53, "C5–C10": 1.53, "C5–N14": 1.51, "C15–C19": 1.54, "C19–C20": 1.54, "C19–C24": 1.53, "Mo1–N28": 2.02, "C19–N28": 1.5, "Mo1–Cl29": 2.83, "Mo1–Cl30": 2.43}, "bader_charge_e": -2.63, "bader_charges_e": {"Mo1": 0.87, "C2": -0.48, "C5": 0.32, "C6": 0.02, "C10": 0.01, "N14": -1.22, "C15": -0.01, "C19": 0.33, "C20": 0.01, "C24": 0.01, "N28": -1.18, "Cl29": -0.63, "Cl30": -0.59}, "work_function_eV": {"clean": 4.84, "with_it": 4.02}, "d_band_centre_of_the_bonded_atoms_when_clean_eV": -0.2, "largest_move_of_a_slab_atom_Å": 0.29, "wavenumbers_cm-1": "87i 54 73 87 107 108 114 129 143 144 164 168 182 188 197 207 217 228 234 247 261 267 277 279 319 337 363 389 406 414 481 483 499 503 517 575 577 701 761 778 880 884 897 897 902 919 966 988 991 999 1071 1125 1135 1150 1184 1193 1201 1325 1330 1335 1352 1355 1358 1381 1409 1412 1415 1420 1427 1433 1437 1443 1447 2451 2766 2840 2913 2914 2925 2931 2951 2976 2982 2988 2991 2999 3002 3008 3013 3043", "structure_Å": "Mo1 0.00 0.00 1.96; C2 -5.16 0.92 1.82; H3 -5.49 -0.17 2.01; H4 -5.92 1.49 2.41; C5 -3.75 1.03 2.56; C6 -3.58 -0.16 3.52; H7 -3.63 -1.11 2.97; H8 -4.36 -0.14 4.29; H9 -2.59 -0.11 4.01; C10 -3.68 2.35 3.34; H11 -2.70 2.47 3.81; H12 -4.45 2.35 4.12; H13 -3.85 3.21 2.67; N14 -2.70 0.94 1.47; C15 0.02 1.89 4.31; H16 0.62 0.98 4.50; H17 -1.02 1.60 4.11; H18 0.02 2.48 5.25; C19 0.62 2.71 3.16; C20 2.12 2.87 3.41; H21 2.58 3.54 2.67; H22 2.29 3.30 4.41; H23 2.64 1.90 3.36; C24 -0.03 4.09 3.11; H25 0.13 4.63 4.06; H26 0.45 4.73 2.33; H27 -1.11 4.04 2.90; N28 0.38 1.98 1.86; Cl29 -0.59 -2.75 2.19; Cl30 2.18 -0.81 2.68; Mo(s) -2.81 -0.68 0.07; Mo(s) -0.19 -0.82 -0.17; Mo(s) -1.17 1.95 0.28; Mo(s) 2.54 -0.73 0.15; Mo(s) 1.56 1.83 0.13; Mo(s) -5.64 -0.70 0.03; Mo(s) -6.58 1.90 0.06; Mo(s) -3.90 1.86 0.03; Mo(s) -2.05 -3.25 0.04; Mo(s) 0.72 -3.38 0.06"}}, "notes": ["Whatever has over nine atoms other than H is in a wider cell than the rest. Each energy is taken against its own cell's clean slab.", "Past the top further bonds part, to give Mo((CH3)3CN)Cl* + CH3C(CH2)(CH3)N* + Cl*, so the path doesn't end at the equation's products, and any backward rate follows only from detailed balance."], "doubts": ["Some of these results are doubtful; see the notes after them."], "notes_on_the_results": {"doubts": ["Mo((CH3)3CN)Cl2* is 0.12 eV higher in rev-vdW-DF2 in the lowest pose found with no bond past the usual limit."]}, "run_times": ["a search for a fragment's poses with the learned potential PET-MAD (130 atoms): 1,304 s on 16 vCPUs (AMD EPYC).", "a search for a step's saddles with the learned potential PET-MAD, 2 runs (130 atoms): 2,563 to 2,653 s each on 16 vCPUs (AMD EPYC).", "rev-vdW-DF2 search for a saddle and its ends in our DFT code, with the learned potential PET-MAD choosing the steps, 3 runs (130 atoms): 1,611 to 3,755 s each on 16 vCPUs (AMD EPYC, Intel Xeon).", "rev-vdW-DF2 relaxation of a slab in our DFT code (100 atoms): 112 s on 16 vCPUs (AMD EPYC).", "rev-vdW-DF2 single point on a slab in our DFT code, with a search for lower electronic states, 3 runs (100 to 130 atoms): 64 to 935 s each on 16 vCPUs (AMD EPYC).", "r²SCAN+rVV10 single point on a slab in our DFT code, with a search for lower electronic states, 2 runs (100 to 130 atoms): 253 to 484 s each on 16 vCPUs (AMD EPYC).", "optB88-vdW single point on a slab in our DFT code, with a search for lower electronic states, 2 runs (100 to 130 atoms): 78 to 207 s each on 16 vCPUs (AMD EPYC).", "RPBE single point on a slab in our DFT code, with a search for lower electronic states, 2 runs (100 to 130 atoms): 63 to 163 s each on 16 vCPUs (AMD EPYC).", "searches for saddles and their ends with a learned potential, and not DFT (130 atoms): 23 s on one shared H100.", "rev-vdW-DF2 force constants of an adsorbate by finite differences in our DFT code, 5 runs (130 atoms): 2,092 to 2,446 s each on 16 vCPUs (AMD EPYC)."]}